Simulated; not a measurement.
{"formula": "DyBi2O4Cl", "space_group": "P4/mmm", "property": "elastic stiffness", "method": {"name": "r²SCAN, from the stresses under strains of about 1% with the atoms relaxed, at 0 K", "program": "our DFT code", "known_error": "In our tests of r²SCAN on semiconductors and insulators without moments, the bulk modulus was typically 6% from the measured one (167 crystals), and the shear modulus 4%, mostly too high (57)."}, "notes": ["The constants are the independent ones, in Voigt's notation, with x along a and y in the plane of a and b.", "The first three moduli are a polycrystal's, as Hill's means of Reuss's and Voigt's bounds, and they give the sound speeds and the Debye temperature. The hydrostatic bulk modulus is a single crystal's, in the limit of zero pressure. The minimum conductivity is Cahill's estimate of what vibrations alone would carry in the same solid fully disordered, at high temperature, and isn't the crystal's.", "An elastically stable crystal can still have unstable vibrations.", "With 4f held in the core, any softening from those electrons' order or their response to a strain is left out. In our tests on 19 such crystals of trivalent lanthanides, eight of them elements, the bulk modulus was typically 4% from the measured one.", "The values leave out spin–orbit coupling.", "The remaining notes are on the crystal's structure and ground state.", "Dy is calculated as trivalent, with its 4f electrons held in the core, so their moment and levels are left out. Its PAW file is pslibrary's, regenerated with an added f projector that was set by agreement with VASP.", "The gap in r²SCAN is typically 20 to 30% too narrow, by our tests.", "With spin–orbit coupling a gap in r²SCAN is usually too narrow, so it needn't be nearer the real one than the gap without.", "The ground state's values with spin–orbit coupling are our DFT code's without it, plus the changes that VASP finds in r²SCAN, since our DFT code can't add it with our PAW files that hold 4f electrons in the core."], "caution": "The crystal's structure or ground state is in some doubt; see the notes after the results.", "structure": {"cell": {"a": 3.858, "c": 8.976}, "sites": [["Dy", "1a", 0, 0, 0], ["Bi", "2h", 0.5, 0.5, 0.2771], ["O", "4i", 0, 0.5, 0.1534], ["Cl", "1b", 0, 0, 0.5]], "relaxed_in": "r²SCAN", "starting_structure": "a measured one from the Crystallography Open Database"}, "values": {"bulk_modulus_GPa": 78.3, "shear_modulus_GPa": 41.3, "young_modulus_GPa": 105, "poisson_ratio": 0.28, "elastically_stable": true, "elastic_constants_GPa": {"C11": 182, "C12": 97.5, "C13": 31.9, "C33": 90.9, "C44": 23.4, "C66": 92.5}, "density_g_per_cm3": 8.45, "hydrostatic_bulk_modulus_GPa": 70.0, "bulk_modulus_bounds_GPa": [70.0, 86.5], "shear_modulus_bounds_GPa": [35.2, 47.5], "universal_anisotropy_index": 2.0, "bulk_over_shear_modulus": 1.89, "young_moduli_along_x_y_z_GPa": [128, 128, 83.6], "linear_compressibilities_along_x_y_z_per_TPa": [2.52, 2.52, 9.23], "longitudinal_sound_speed_km_per_s": 3.97, "transverse_sound_speed_km_per_s": 2.21, "mean_sound_speed_km_per_s": 2.46, "debye_temperature_K": 287, "minimum_lattice_thermal_conductivity_W_per_m_K": 0.71}, "ground_state": {"method": "r²SCAN", "program": "our DFT code", "energy_above_hull_meV_per_atom": 0, "magnetic_order_without_4f_moments": "none"}, "notes_on_the_results": {"notes": ["The remaining notes are on the crystal's structure and ground state.", "The ground state's band edges weren't searched for again with spin–orbit coupling, so its gap with that may be too wide."]}, "run_times": {"this_property": ["Our DFT code, r²SCAN relaxation in a fixed cell for the elastic constants, 5 runs (8 atoms, 128 k-points): from 10 s (1 step) to 39 s (5 steps) on 4 vCPUs (AMD EPYC), summing to 2.5 min."]}}